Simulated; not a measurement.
{"formula": "ZnW2O6", "space_group": "Cc", "property": "relaxed structure and formation energy", "method": {"name": "r²SCAN+U (U = 3 eV on W)", "program": "dft", "known_error": "On oxides and halides with a U in our tests, it missed measured formation enthalpies by 0.03 eV per atom and volumes by 1% on average. Its competing phases and elements may have used any of our builds. Put on one zero, their energies agreed within 0.13 meV per atom in nine of ten, but about one magnetic run in fifty ended in another state."}, "notes": ["The values with spin–orbit coupling rest on a further run, with no atom moved and the spins started along c. All the others leave it out.", "The hull is built from a list of measured and predicted phases of these elements, in the same method. Most of those were relaxed by a learned potential and then loosely by DFT, which in a few left the potential's cell as it was.", "The energies of the metals with a U, and of O₂, F₂ and Cl₂, each have a shift that is fitted to measured formation enthalpies.", "A label such as Zn1 counts that element's sites, in the structure's order.", "The formation energy is relative to hcp Zn, W's fitted energy and O₂'s fitted energy.", "The formation energy isn't corrected for spin–orbit coupling.", "The gap in r²SCAN+U may be too narrow, but a U on Mo or W can also open a gap in a crystal that is really a metal.", "The magnetic orders were compared without spin–orbit coupling, which is strong on W, and can change which is lowest.", "r²SCAN+U can choose the wrong magnetic order, or give one to a crystal that really has none.", "A U can give moments to a compound with one d electron that really has none, as it does the metal SrVO₃, and VO₂, whose ions really pair.", "With a U, an order of the d orbitals can distort a crystal far more than it really does."], "caution": "Some of these results are doubtful; see the notes after them.", "values": {"formation_energy_eV_per_atom": -1.95, "energy_above_hull_meV_per_atom": 105, "band_gap_eV": 0.73, "gap_is_direct": false, "least_direct_gap_eV": 0.8, "density_g_per_cm3": 8.24, "volume_Å3_per_atom": 11.84, "magnetic_order": "ferrimagnetic", "kind_of_order_is_decided_in_this_method": true, "net_moment_μB_per_formula_unit": 1.0, "band_gap_with_spin_orbit_eV": 0.68, "dimensions_of_bonding": 3, "is_polar": true, "nearest_neighbours_Å": {"W–O": 1.83, "Zn–O": 1.93}, "neighbours": {"Zn1 and Zn2": "5 O at 1.93 to 2.16 Å [distorted ZnO₅ square pyramid]", "W1, W2, W3 and W4": "6 O at 1.83 to 2.17 Å [WO₆ octahedron, uneven bonds, angles 77 to 108°]", "O1, O2, O3, O4, O5, O6, O8, O11 and O12": "2 W at 1.87 to 2.17 Å and 1 Zn at 1.97 to 2.16 Å", "O7": "1 Zn at 1.93 Å and 2 W at 2.01 and 2.09 Å", "O9 and O10": "2 W at 1.83 to 2.00 Å (139 to 148° apart)"}, "shortest_distances_of_other_pairs_Å": {"Zn–W": 3.02, "W–W": 3.6}, "lowest_mixture_of_other_formulas": [{"formula": "ZnWO4", "space_group": "P2/c", "share_of_atoms": 0.667, "formation_energy_eV_per_atom": -2.089, "structure_is_from": "the Materials Project"}, {"formula": "WO2", "space_group": "P4_2/mnm", "share_of_atoms": 0.333, "formation_energy_eV_per_atom": -1.988, "structure_is_from": "the Materials Project"}], "energy_above_that_mixture_meV_per_atom": 105}, "structure": {"cell": {"a": 10.15, "b": 11.252, "c": 8.978, "beta": 123.74}, "sites": [["Zn", "4a", 0, 0.1228, 0], ["Zn", "4a", 0.0006, 0.3758, 0.501], ["W", "4a", 0.1022, 0.1296, 0.7409], ["W", "4a", 0.11, 0.3798, 0.2476], ["W", "4a", 0.3559, 0.1254, 0.2555], ["W", "4a", 0.3664, 0.3739, 0.7591], ["O", "4a", 0.0054, 0.4878, 0.3122], ["O", "4a", 0.0061, 0.2376, 0.8207], ["O", "4a", 0.1792, 0.2632, 0.6792], ["O", "4a", 0.1815, 0.2425, 0.1854], ["O", "4a", 0.1845, 0.4886, 0.6801], ["O", "4a", 0.1858, 0.005, 0.1901], ["O", "4a", 0.3085, 0.3733, 0.4961], ["O", "4a", 0.3125, 0.124, 0.0122], ["O", "4a", 0.42, 0.3743, 0.0023], ["O", "4a", 0.4261, 0.1222, 0.4923], ["O", "4a", 0.4917, 0.2391, 0.8108], ["O", "4a", 0.4958, 0.491, 0.3177]], "relaxed_in": "r²SCAN+U (U = 3 eV on W)", "before_relaxation": {"source": "a calculated one from the Alexandria database", "space_group": "Pmn2_1", "cell": {"a": 7.728, "b": 5.327, "c": 5.355}, "sites": [["Zn", "2a", 0, 0.214, 0], ["W", "4b", 0.2485, 0.2502, 0.4951], ["O", "2a", 0, 0.2947, 0.3698], ["O", "2a", 0, 0.821, 0.0737], ["O", "4b", 0.1886, 0.4322, 0.8285], ["O", "4b", 0.2037, 0.9515, 0.6848]]}}, "notes_on_the_results": {"notes": ["DFT reaches this structure both by itself and after a learned potential has taken the relaxation's first steps. No distortion of lower symmetry was looked for, except any that an order of spins or orbitals brings, so the crystal may be unstable against one.", "In a separate calculation of its elastic constants at 0 K, a strain lowered the structure's energy, so it came out mechanically unstable. These values are for it undistorted.", "The crystal's relaxation began in space group Pmn2_1 with 18 atoms in the primitive cell, and didn't keep that symmetry.", "Through its 5 O, each Zn shares edges with 2 W, and corners with 6 W. Through its 6 O, each W shares an edge with 1 Zn, and corners with 3 Zn and 6 W (W–O–W 136 to 153°).", "Another structure of this formula, one from the Materials Project in space group Pmn2_1, lies 17 meV per atom above the crystal.", "Occupations of the d shells' natural orbitals, out of 1 for each spin, with U = 3 eV on W: W3, majority 0.93, 0.40, 0.36, 0.33, 0.32 and minority 0.35, 0.32, 0.26, 0.25, 0.19; W4, majority 0.95, 0.36, 0.35, 0.28 × 2 and minority 0.36 × 2, 0.30, 0.29, 0.21; W2, majority 0.92, 0.37, 0.35, 0.33, 0.31 and minority 0.35, 0.34, 0.27, 0.25, 0.20; W1, majority 0.95, 0.37, 0.35, 0.34, 0.30 and minority 0.35 × 2, 0.27, 0.26, 0.21.", "The electrons with a U may settle in several states, and this is the lowest that a search found in this cell. The orbitals with a U have less symmetry than the starting structure, and the atoms were free to follow.", "The band gap runs from the top of the valence bands at the zone-boundary point k = (0, 1, 0) in the minority spin to the bottom of the conduction bands at Γ in the other. The least direct gap within one spin lies at Γ. Here k is in the reciprocal axes of the conventional cell."]}, "run_times": {"relaxation_and_ground_state": ["The learned potential PET-MAD, first guess at the structure, which DFT may not use (18 atoms): 18 s on 4 vCPUs (Intel Xeon).", "r²SCAN+U single point, 9 runs (18 atoms): from 19 s (150 k-points, light settings) to 40 s (54 k-points, spin-polarised) on 4 vCPUs, summing to 4.2 min.", "r²SCAN+U single point, 36 runs (spin-polarised): from 12 s (18 atoms, 150 k-points, light settings) to 2.1 min (36 atoms, 75 k-points, light settings) on 16 vCPUs (AMD EPYC), summing to 19 min.", "r²SCAN+U search for the lowest filling of the orbitals, 3 runs (spin-polarised, light settings): from 50 s (36 atoms, 9 k-points) to 3.0 min (18 atoms, 18 k-points) on 4 vCPUs (AMD EPYC), summing to 6.5 min.", "r²SCAN+U relaxation, 13 runs (spin-polarised): from 25 s (18 atoms, 72 k-points, 7 steps) to 5.0 min (36 atoms, 45 k-points, 26 steps) on 16 vCPUs (AMD EPYC), summing to 28 min.", "r²SCAN+U single point, 2 runs (36 atoms, spin-polarised, light settings): 60 s (80 k-points) and 99 s (75 k-points) on 16 vCPUs (AMD EPYC).", "r²SCAN+U single point with band energies, 4 runs (36 atoms, spin-polarised): from 40 s (32 k-points, bands at 19 k-points) to 2.6 min (96 k-points, bands at 117 k-points) on 16 vCPUs (AMD EPYC), summing to 5.5 min.", "r²SCAN+U+SOC single point with band energies (36 atoms, 32 k-points, bands at 19 k-points): 9.1 min on 16 vCPUs (AMD EPYC).", "Together these used 18 vCPU-hours."]}}